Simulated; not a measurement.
{"formula": "MgCd3Se4", "space_group": "P-43m", "property": "Seebeck coefficient against doping and temperature", "of": {"carriers": "holes"}, "method": {"name": "Boltzmann equation at a constant relaxation time, on HSE06's bands with spin–orbit coupling, as our own script fitted them to its levels and r²SCAN's", "program": "The DFT code and BoltzTraP2 26.3.1"}, "notes": ["BoltzTraP2 interpolated the bands from 61 k-points that symmetry leaves distinct, and misses further points near the edges by about 1 meV.", "Each mass is that of one parabolic band with as many holes and the same conductivity or Seebeck coefficient.", "While one sign of carrier conducts, the coefficient depends on how the relaxation time changes with energy, and not on its length. The second set of values has scattering in proportion to the density of states, which in doped crystals missed measurements by more, nearly always falling short, and sometimes had the wrong sign.", "Doping only moves the Fermi level in the static crystal's bands, which is crude at 10²¹ per cm³. Phonon drag and polarons are left out, and whether the crystal can be so doped or so heated isn't calculated.", "The remaining notes are on the crystal's structure and ground state.", "The gap in r²SCAN+rVV10 is typically 20 to 30% too narrow, by our tests."], "caution": "Some of these results are doubtful; see the notes after them.", "structure": {"cell": {"a": 6.057}, "sites": [["Mg", "1a", 0, 0, 0], ["Cd", "3c", 0, 0.5, 0.5], ["Se", "4e", 0.2446, 0.2446, 0.2446]], "relaxed_in": "r²SCAN+rVV10", "starting_structure": "a calculated one from the Open Quantum Materials Database"}, "values": {"net_doping_per_cm3": [1e+18, 1e+19, 1e+20, 1e+21], "seebeck_coefficient_microvolt_per_K": {"300 K": [529, 333, 154, 50], "600 K": [631, 434, 244, 101], "900 K": [697, 499, 306, 142]}, "seebeck_coefficient_with_scattering_by_density_of_states_microvolt_per_K": {"300 K": [471, 277, 106, 19], "600 K": [566, 368, 180, 46], "900 K": [623, 425, 232, 75]}, "conductivity_over_relaxation_time_1e18_per_ohm_m_s": {"300 K": [0.033, 0.33, 3.1, 27], "600 K": [0.03, 0.3, 2.9, 26], "900 K": [0.028, 0.28, 2.8, 25]}, "fermi_level_below_the_valence_band_top_eV": {"300 K": [-0.09, -0.03, 0.05, 0.23], "600 K": [-0.25, -0.13, 0.0, 0.22], "900 K": [-0.43, -0.25, -0.06, 0.19]}, "conductivity_mass_in_electron_masses": {"300 K": [0.86, 0.87, 0.9, 1.1], "600 K": [0.94, 0.94, 0.96, 1.1], "900 K": [1.0, 1.0, 1.0, 1.1]}, "seebeck_mass_in_electron_masses": {"300 K": [1.3, 1.3, 1.4, 1.7], "600 K": [1.5, 1.5, 1.5, 1.8], "900 K": [1.6, 1.6, 1.6, 1.9]}, "highest_power_factor_over_relaxation_time_1e10_W_per_m_K2_s": {"300 K": 7.7, "600 K": 26, "900 K": 51}, "doping_at_that_power_factor_per_cm3": {"300 K": 2e+20, "600 K": 1e+21, "900 K": 1e+21}, "seebeck_coefficient_at_that_power_factor_microvolt_per_K": {"300 K": 121, "600 K": 101, "900 K": 142}, "gap_of_these_bands_eV": 1.9}, "ground_state": {"method": "r²SCAN+rVV10", "program": "dft", "energy_above_hull_meV_per_atom": 8, "magnetic_order": "none"}, "notes_on_the_results": {"notes": ["The bands are r²SCAN's, corrected by a fit to HSE06's own levels at 34 k-points. Near the edges the fit misses a point that is left out of it by about 1 meV, on average.", "The bands have a gap of 1.90 eV, against a gap of 1.49 eV in r²SCAN with spin–orbit coupling.", "Within 0.3 eV of their top, the valence bands have maxima at Γ (one valley, shared by 2 bands).", "The highest power factor is sought among the dopings of 10¹⁷ to 10²¹ per cm³ that give the coefficient the carriers' own sign, and leave the Fermi level within 0.5 eV of the gap. At 600 and 900 K it is still rising at one of those limits."], "on_the_method": {"known_error": "In our only tests with gaps over 1 eV in r²SCAN, on three oxides and TiCoSb, whose gaps reach 2.2 eV, it fell short of all 14 measured coefficients, typically by a third."}}, "run_times": {"this_property": ["r²SCAN single point, 2 runs (8 atoms): 5 s (54 k-points) and 8 s (256 k-points) on 4 vCPUs.", "r²SCAN single point with band energies, 2 runs (8 atoms, 54 k-points): 3 s (bands at 2 k-points) and 10 s (bands at 19 k-points) on 4 vCPUs.", "r²SCAN+SOC single point with band energies, 3 runs (8 atoms, 54 k-points): from 13 s (bands at 20 k-points) to 26 s (bands at 50 k-points) on 16 vCPUs (AMD EPYC), summing to 53 s.", "r²SCAN+SOC single point with band energies, 2 runs (8 atoms, 54 k-points): 15 s (bands at 2 k-points) and 21 s (bands at 4 k-points) on 4 vCPUs (AMD EPYC).", "Gaussian-process model of a hybrid's correction to the bands, 3 runs: 1 s each on 4 vCPUs (AMD EPYC), summing to 3 s.", "HSE06+SOC single point with band energies, 3 runs (8 atoms, 3×3×3 k-mesh, light settings): from 2.7 min (bands at 9 k-points) to 3.9 min (bands at 12 k-points) on 16 vCPUs (AMD EPYC), summing to 9.6 min.", "BoltzTraP2, band interpolation and Boltzmann transport (8 atoms, 18 bands, 61 irreducible k-points): 8 s on 4 vCPUs (AMD EPYC).", "BoltzTraP2, band interpolation and search for valleys (8 atoms, 18 bands, 61 irreducible k-points): 5 s on 4 vCPUs (AMD EPYC).", "Together these used 2.9 vCPU-hours."]}}